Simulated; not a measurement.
{"material": "amorphous SiO₂/largely crystalline HfO₂ with an oxide layer of 75% Ga and 25% Al", "family": "dipole layers between amorphous silica and largely crystalline hafnia", "design": {"dopant": "Al", "codopant": "Ga", "share": 75}, "added_cations_1e14_per_cm2": {"Al": 1.81, "Ga": 5.44}, "method": "Learned potentials made this structure. NEP89 quenched the two films, and PET-MAD relaxed them, and then, with every mass set to 25 u, melted the middle of the stack at 5000 K, held it at 3200 K for 4.5 ps, cooled it to 1400 K in 9 ps and then to 100 K, and relaxed it. r²SCAN at 500 eV (PAW, Γ point, dipole correction) then relaxed it for up to 12 steps, towards 0.12 eV/Å. Atoms tagged 0 stayed where the potentials put them, and those tagged 2 moved as one body. The undoped stacks' and crystalline oxides' values were calculated beforehand in the DFT code, with the same PAW files. A threshold shift is the vacuum step of a blank, which is the same stack with a layer of HfO₂, less this stack's.", "check_against_measurements": "This method missed its check: for six elements, differences between mean shifts were 0.32 V off, where 0.25 was allowed and predicting no change gives 0.44. That supports a large change's direction, and not its size. The other quantities are unchecked. Measured with Al alone, in other stacks: +40 mV for each 10¹⁴/cm² (Suarez-Segovia et al., IEEE Electron Device Letters), and +0.12 V for 0.56 nm of its oxide (Zheng et al., IEEE Transactions on Electron Devices, 2022). No measured shift was compared for Ga.", "limits": "There is no silicon channel, gate metal or fixed charge, and the layer was put at the interface by hand. The potentials have no explicit long-range electrostatics. PET-MAD's energies favour large dipoles more than r²SCAN's do, so it probably exaggerates differences between layers. The slab's free faces can set its gap. The melt's height is fixed by an assumed volume for each oxide, which the added thickness mostly repeats.", "note": "This is one small glass. Its step scatters from glass to glass by 0.6 to 1.2 V, depending on the layer, so only the mean of many is a prediction. A state's shares are as the DFT code divides it among the atoms, and another division would give other shares.", "zero_of_the_shifts": "The blank only adds HfO₂ to HfO₂, which should shift nothing, yet its vacuum step lies 0.26 ± 0.05 V from that of the stack with no layer, for an unknown cause. So the zero of these shifts is unsure by about that much, and those from the blank were mostly more negative than the measured ones.", "threshold_shift_of_all_cells_V": {"mean": 0.098, "standard_error": 0.073, "cells": 128, "mean_from_the_stack_with_no_layer": 0.363}, "r2SCAN": {"vacuum_step_hafnia_less_silica_eV": -2.344, "slab_gap_eV": 3.834, "highest_filled_state_shares": {"O": 0.95, "Si": 0.01, "Hf": 0.03, "Ga": 0.01, "Al": 0.01}, "lowest_empty_state_shares": {"O": 0.51, "Si": 0.03, "Hf": 0.29, "Ga": 0.16, "Al": 0.01}, "threshold_shift_V": 0.664, "largest_force_left_eV_per_angstrom": 0.263, "dopants": {"Al": {"effective_coordination_number": 4.36, "oxygen_bond_angstrom": 1.786, "share_of_its_oxygens_on_Si": 0.22, "share_of_its_oxygens_on_Hf": 0.67}, "Ga": {"effective_coordination_number": 4.05, "oxygen_bond_angstrom": 1.871, "share_of_its_oxygens_on_Si": 0.57, "share_of_its_oxygens_on_Hf": 0.65}}, "Si_O_Si_bridges": 36, "oxygens_on_one_Si": 24, "O_O_bonds": 0}, "structure_from_the_learned_potentials": {"cell_angstrom": [10.5, 10.5, 29.0], "elements": "O O Si O O Si O Si Si O O O Si O O O O O O O O O O Si O O O O O Si Si O Si Si O O O O Si O O O O Si Si O Si Si Si O O Si Si O Si O O O Si O O O Si O Si O O Si O O O Si O O Hf O O O Hf O Hf O O O O O O Hf O O Hf O O O O O Hf O Hf O Hf O Hf O Hf Hf O Hf Hf Hf O Hf O O Hf O O Hf O Hf O Hf O O O O O O O O Hf Hf O Hf O O O O Hf O Hf O O O O O Ga Al Ga Ga O O O O O O Ga O O Ga Ga Al O O", "tags": "10111001000001111011110001100110010111100010001010000010110100100001101012122121121112211211112112221122221222212121212211221221111211122221121211111111111111111111", "positions_angstrom": [[9.481, 7.725, 13.47], [4.267, 9.809, 8.988], [2.428, 0.054, 12.444], [2.904, 1.188, 19.868], [2.592, 0.317, 10.82], [1.011, 0.326, 6.941], [6.202, 9.382, 7.068], [8.01, 8.226, 10.636], [4.406, 6.244, 7.41], [1.91, 1.123, 5.84], [3.037, 5.492, 7.8], [6.726, 3.792, 5.38], [10.164, 8.204, 6.828], [1.097, 6.347, 10.045], [9.767, 5.37, 12.525], [3.386, 9.466, 13.096], [8.41, 2.848, 11.893], [7.624, 4.59, 7.798], [2.562, 8.366, 10.239], [8.153, 0.855, 19.68], [4.003, 3.261, 10.724], [2.77, 1.525, 13.115], [8.337, 10.475, 8.058], [10.288, 6.881, 9.37], [7.386, 8.302, 9.107], [1.888, 3.96, 9.557], [0.731, 5.91, 14.587], [5.408, 3.419, 7.662], [9.9, 5.67, 8.364], [2.165, 7.016, 11.013], [9.179, 8.696, 16.551], [10.489, 1.35, 7.646], [3.357, 1.663, 6.366], [2.752, 4.224, 10.907], [8.288, 2.269, 6.727], [0.879, 10.251, 12.755], [8.274, 3.504, 15.829], [5.094, 3.551, 13.418], [0.12, 6.534, 13.223], [9.252, 4.658, 5.876], [2.946, 2.609, 7.647], [0.332, 9.541, 6.215], [8.714, 9.517, 11.366], [2.288, 4.052, 7.976], [7.985, 3.82, 6.408], [8.599, 2.178, 9.362], [7.581, 2.553, 10.571], [4.647, 9.438, 7.447], [2.749, 9.84, 9.54], [0.233, 6.815, 6.193], [1.908, 10.267, 8.165], [6.268, 4.406, 8.651], [8.918, 1.454, 7.965], [4.84, 5.424, 6.044], [1.785, 2.755, 13.499], [10.433, 8.205, 8.442], [3.231, 5.796, 11.139], [6.701, 3.889, 10.113], [7.622, 9.087, 7.722], [9.204, 7.13, 10.505], [4.16, 0.255, 6.594], [5.475, 5.844, 8.618], [4.283, 0.924, 19.071], [4.175, 7.852, 7.2], [10.364, 5.351, 6.832], [8.543, 8.26, 6.669], [1.026, 4.237, 6.975], [6.94, 2.749, 16.441], [6.978, 7.595, 11.707], [4.233, 2.712, 5.45], [6.381, 1.577, 11.091], [5.255, 3.833, 6.065], [10.067, 9.584, 15.419], [6.778, 0.821, 23.56], [1.381, 6.108, 19.298], [6.781, 4.321, 23.569], [1.526, 0.819, 23.56], [2.152, 3.329, 14.95], [2.822, 9.562, 23.191], [8.759, 9.789, 17.734], [6.942, 6.197, 19.493], [9.548, 2.569, 21.8], [7.534, 2.758, 17.993], [8.418, 5.219, 18.645], [10.312, 2.337, 18.06], [9.219, 7.821, 23.612], [6.826, 6.068, 21.608], [4.462, 4.272, 18.216], [5.835, 4.199, 19.832], [6.822, 9.571, 21.602], [5.08, 4.961, 14.711], [7.808, 9.898, 14.102], [6.228, 9.43, 17.813], [5.579, 7.946, 19.919], [6.827, 2.578, 21.606], [2.588, 3.049, 17.866], [9.324, 4.018, 17.466], [1.574, 6.065, 21.608], [2.824, 2.565, 23.194], [6.778, 7.822, 23.561], [7.284, 7.641, 13.64], [8.152, 7.758, 19.585], [8.074, 9.568, 23.186], [4.294, 9.564, 21.8], [0.16, 0.819, 22.086], [8.075, 2.567, 23.19], [3.084, 5.132, 19.343], [8.075, 6.068, 23.193], [2.823, 6.063, 23.195], [0.16, 7.818, 22.087], [3.968, 7.815, 23.618], [6.442, 9.773, 15.728], [3.972, 4.314, 23.62], [2.655, 7.724, 18.522], [5.408, 7.816, 22.09], [0.634, 7.888, 19.988], [4.297, 6.066, 21.807], [9.545, 9.758, 13.19], [1.526, 7.815, 23.563], [0.163, 4.318, 22.09], [4.907, 2.203, 18.318], [1.889, 9.517, 19.479], [9.219, 0.816, 23.611], [9.546, 9.569, 21.794], [5.474, 6.167, 17.998], [3.967, 0.81, 23.613], [1.577, 2.575, 21.607], [3.31, 5.218, 16.353], [0.469, 4.325, 19.95], [3.805, 9.948, 18.571], [4.62, 8.084, 18.013], [5.414, 4.318, 22.094], [5.699, 8.704, 14.071], [1.401, 2.566, 19.443], [7.785, 8.138, 15.941], [4.299, 2.568, 21.806], [1.573, 9.566, 21.604], [9.222, 4.316, 23.614], [5.408, 0.816, 22.088], [5.626, 0.693, 20.01], [7.269, 9.477, 19.505], [1.53, 4.318, 23.568], [0.434, 0.718, 19.969], [9.547, 6.068, 21.804], [1.889, 3.858, 12.269], [5.662, 3.817, 16.36], [9.676, 0.662, 18.555], [1.99, 3.992, 16.526], [2.348, 6.395, 15.169], [5.196, 2.679, 11.872], [0.679, 4.914, 17.314], [10.347, 7.7, 17.056], [2.3, 8.225, 15.335], [3.909, 6.594, 14.187], [6.552, 1.28, 15.92], [0.195, 2.394, 13.524], [1.093, 8.985, 16.395], [1.361, 7.237, 12.421], [6.698, 5.903, 14.315], [6.814, 2.302, 19.644], [9.746, 3.631, 12.678], [3.952, 8.451, 14.411], [1.066, 10.167, 17.794], [4.588, 8.818, 16.12]]}, "structure_after_r2SCAN": {"cell_angstrom": [10.5, 10.5, 29.0], "elements": "O O Si O O Si O Si Si O O O Si O O O O O O O O O O Si O O O O O Si Si O Si Si O O O O Si O O O O Si Si O Si Si Si O O Si Si O Si O O O Si O O O Si O Si O O Si O O O Si O O Hf O O O Hf O Hf O O O O O O Hf O O Hf O O O O O Hf O Hf O Hf O Hf O Hf Hf O Hf Hf Hf O Hf O O Hf O O Hf O Hf O Hf O O O O O O O O Hf Hf O Hf O O O O Hf O Hf O O O O O Ga Al Ga Ga O O O O O O Ga O O Ga Ga Al O O", "tags": "10111001000001111011110001100110010111100010001010000010110100100001101012122121121112211211112112221122221222212121212211221221111211122221121211111111111111111111", "positions_angstrom": [[9.584, 8.023, 13.411], [4.267, 9.809, 8.988], [2.53, 0.431, 12.278], [3.231, 1.739, 19.562], [2.698, 0.615, 10.661], [1.011, 0.326, 6.941], [6.202, 9.382, 7.068], [8.035, 8.232, 10.59], [4.406, 6.244, 7.41], [1.91, 1.123, 5.84], [3.037, 5.492, 7.8], [6.726, 3.792, 5.38], [10.164, 8.204, 6.828], [1.141, 6.439, 10.015], [9.618, 5.535, 12.842], [3.561, 9.904, 12.912], [8.547, 3.011, 11.93], [7.624, 4.59, 7.798], [2.481, 8.58, 10.344], [8.447, 1.495, 19.267], [4.012, 3.438, 10.612], [2.77, 1.873, 13.014], [8.337, 10.475, 8.058], [10.288, 6.881, 9.37], [7.386, 8.302, 9.107], [1.848, 4.027, 9.534], [0.813, 6.252, 14.647], [5.408, 3.419, 7.662], [9.9, 5.67, 8.364], [2.18, 7.147, 10.982], [9.404, 9.19, 16.297], [10.489, 1.35, 7.646], [3.357, 1.663, 6.366], [2.76, 4.402, 10.821], [8.288, 2.269, 6.727], [0.989, 10.543, 12.514], [8.517, 3.962, 15.191], [5.354, 3.933, 13.161], [0.101, 6.717, 13.253], [9.252, 4.658, 5.876], [2.946, 2.609, 7.647], [0.332, 9.541, 6.215], [8.736, 9.553, 11.259], [2.288, 4.052, 7.976], [7.985, 3.82, 6.408], [8.599, 2.178, 9.362], [7.705, 2.622, 10.636], [4.647, 9.438, 7.447], [2.764, 9.968, 9.529], [0.233, 6.815, 6.193], [1.908, 10.267, 8.165], [6.268, 4.406, 8.651], [8.918, 1.454, 7.965], [4.84, 5.424, 6.044], [1.811, 3.117, 13.417], [10.433, 8.205, 8.442], [3.299, 5.97, 11.019], [6.731, 3.923, 10.135], [7.622, 9.087, 7.722], [9.217, 7.115, 10.517], [4.16, 0.255, 6.594], [5.475, 5.844, 8.618], [4.613, 1.449, 18.782], [4.175, 7.852, 7.2], [10.364, 5.351, 6.832], [8.543, 8.26, 6.669], [1.026, 4.237, 6.975], [7.193, 3.271, 15.99], [7.004, 7.621, 11.663], [4.233, 2.712, 5.45], [6.487, 1.672, 11.155], [5.255, 3.833, 6.065], [10.292, 10.014, 15.133], [7.155, 1.385, 23.225], [1.713, 6.645, 18.978], [7.158, 4.884, 23.235], [1.904, 1.382, 23.225], [2.434, 3.812, 14.742], [3.2, 10.125, 22.856], [9.036, 10.369, 17.419], [7.319, 6.764, 19.138], [9.925, 3.132, 21.466], [7.904, 3.36, 17.483], [8.769, 5.773, 18.18], [10.623, 2.957, 17.69], [9.597, 8.384, 23.277], [7.203, 6.631, 21.273], [4.806, 4.836, 17.906], [6.26, 4.76, 19.479], [7.2, 10.134, 21.268], [5.124, 5.348, 14.412], [8.027, 10.435, 13.91], [6.492, 10.002, 17.498], [5.94, 8.486, 19.594], [7.204, 3.141, 21.271], [2.977, 3.537, 17.579], [9.641, 4.608, 16.97], [1.952, 6.628, 21.273], [3.202, 3.128, 22.859], [7.156, 8.386, 23.226], [7.438, 7.909, 13.531], [8.486, 8.338, 19.208], [8.452, 10.131, 22.852], [4.672, 10.127, 21.466], [0.538, 1.382, 21.752], [8.452, 3.13, 22.856], [3.425, 5.659, 19.035], [8.452, 6.631, 22.858], [3.201, 6.626, 22.861], [0.537, 8.381, 21.752], [4.345, 8.378, 23.283], [6.659, 10.29, 15.402], [4.35, 4.877, 23.285], [2.972, 8.268, 18.232], [5.786, 8.379, 21.755], [0.962, 8.445, 19.664], [4.674, 6.629, 21.472], [9.677, 10.053, 12.957], [1.904, 8.378, 23.228], [0.541, 4.882, 21.756], [5.322, 2.766, 18.125], [2.191, 10.076, 19.142], [9.597, 1.379, 23.276], [9.924, 10.132, 21.46], [5.805, 6.707, 17.687], [4.345, 1.373, 23.279], [1.954, 3.138, 21.272], [3.592, 5.73, 16.076], [0.818, 4.874, 19.673], [4.096, 10.498, 18.243], [4.925, 8.618, 17.714], [5.791, 4.881, 21.759], [5.935, 9.134, 13.803], [1.732, 3.132, 19.122], [7.988, 8.637, 15.738], [4.677, 3.131, 21.472], [1.95, 10.129, 21.269], [9.6, 4.88, 23.279], [5.786, 1.379, 21.753], [5.948, 1.156, 19.698], [7.581, 10.068, 19.155], [1.908, 4.881, 23.234], [0.739, 1.3, 19.618], [9.925, 6.631, 21.469], [1.886, 4.168, 12.18], [5.896, 4.298, 16.04], [10.004, 1.259, 18.17], [2.299, 4.494, 16.3], [2.496, 6.859, 14.862], [5.326, 2.964, 11.658], [1.042, 5.438, 17.154], [10.572, 8.206, 16.825], [2.514, 8.662, 15.086], [4.04, 7.037, 13.851], [6.751, 1.805, 15.562], [0.267, 2.735, 13.728], [1.32, 9.469, 16.112], [1.375, 7.294, 12.402], [6.789, 6.279, 14.304], [7.128, 2.901, 19.205], [9.369, 3.812, 13.296], [4.179, 8.873, 14.151], [1.326, 10.712, 17.465], [4.812, 9.291, 15.837]]}, "run_times": ["melt and quench of 2 cells with the learned potential PET-MAD, 64 runs (164 atoms): 2,758 to 4,999 s each on 4 vCPUs (AMD EPYC, Intel Xeon).", "r²SCAN relaxation, 128 runs (164 atoms): 114 to 558 s each on 16 vCPUs (AMD EPYC, Intel Xeon).", "HSE06 single point, 4 runs (164 atoms): 427 to 525 s each on 16 vCPUs (AMD EPYC)."]}